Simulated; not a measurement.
{"formula": "Pd6Ag2P", "space_group": "Fm-3m", "property": "optical response and colour of a metal", "method": {"name": "r²SCAN", "program": "dft", "known_error": "In our tests on 21 metals, its reflectance near 633 nm missed the measured one by 4 percentage points in the median, but by 19 to 28 in copper, TiN and AuAl₂, and in an earlier test by 38 in VN."}, "notes": ["The spectrum is that of independent particles, without local fields or spin–orbit coupling. The free electrons' damping isn't calculated, but taken as 0.1 eV. The transitions between bands are smeared by 0.1 eV, and their lifetimes, which would smooth peaks and dips, are left out.", "A reflectance is a flat surface's at normal incidence, and the colour is that of its mirror reflection in daylight. They and ε are means over polarisations. The film is free-standing and has that mean ε, and the sunlight is AM1.5G. The sphere is far smaller than the wavelength, and a value for a range is a mean over photon energy. The dip is the lowest clear local minimum from 390 to 750 nm, and its place is only rough.", "r²SCAN puts the filled d bands of Ag too high, so any transitions from them begin too low, in a true metal by some tenths of an eV.", "The lowest plasmon is taken as the first energy at which ε₁ rises through zero with an ε₂ under 2, or under 5 if that zero is sharp."], "structure": {"cell": {"a": 8.313}, "sites": [["Pd", "24e", 0.2649, 0, 0], ["Ag", "8c", 0.25, 0.25, 0.25], ["P", "4a", 0, 0, 0]], "relaxed_in": "r²SCAN", "starting_structure": "a calculated one from the Alexandria database"}, "values": {"unscreened_plasma_energy_of_free_electrons_eV": 4.19, "lowest_plasmon_eV": null, "interband_onset_eV": null, "reflectance_percent": {"450 nm": 47, "550 nm": 48, "633 nm": 60, "650 nm": 61}, "permittivity_at_633_nm": {"ε1": -7.0, "ε2": 14}, "dip_in_reflectance": {"wavelength_nm": 500, "reflectance_percent": 40}, "interband_ε2": {"0.5 eV": 74, "0.75 eV": 61, "1 eV": 27, "1.25 eV": 25, "1.5 eV": 20, "2 eV": 12, "3 eV": 11, "5 eV": 5.1}, "plasmonic_quality_−ε1/ε2_at_633_nm": 0.51, "colour_CIELAB": {"L*": 75, "a*": 10, "b*": 4, "C*": 11}, "sunlight_absorbed_by_an_opaque_piece_percent": 41, "daylight_through_a_10_nm_film_percent": 38, "absorption_of_a_small_sphere_in_water_um2_per_um3": {"400 to 700 nm": 21, "700 to 1350 nm": 6.0}, "mean_interband_ε2_from_800_to_2500_nm": 40}, "ground_state": {"method": "r²SCAN", "program": "dft", "energy_above_hull_meV_per_atom": 7, "magnetic_order": "none"}, "notes_on_the_results": {"notes": ["The mean ε₁ first rises through zero at 2.40 eV, but with an ε₂ of 9.7 that is too damped to count as a plasmon. The mean ε has no plasmon up to 24 eV.", "Up to 8 eV, the mean ε₂ of the transitions between bands has local peaks of 75 at 0.6 eV and 13 at 2.8 eV. It is already over 1 at 0.3 eV, the lowest energy that is looked at, so no onset is given.", "Between 0.5 and 5 eV, a small sphere of it in water absorbs with its most prominent peak at 2.31 eV, where its cross-section for each volume is 24 μm² per μm³ and ε is −1.3 + 9.7i. By 5 eV that cross-section has risen further, to 89. The sphere's plasmon needs ε₁ near −3.5 and a small ε₂."]}, "run_times": {"this_property": ["r²SCAN single point with independent-particle optics (9 atoms, 432 k-points, 150 bands, k·p interpolation between the k-points): 56 s on 4 vCPUs (AMD EPYC)."]}}